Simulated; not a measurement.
{"property": "binding energies and charge levels of a defect pair", "host": "β-Ga₂O₃", "formula": "Ga2O3", "space_group": "C2/m", "defect": "Li on a site of Ga next to Li on a site of Ga", "symbol": "Li_Ga–Li_Ga", "method": "The defects' values and the gaps are calculated by DFT, and not measured. The main ones are the hybrid HSE06's, with PBE0's and r²SCAN's beside them where those were obtained. The program is the DFT code (and for some runs version 0.2.0), a plane-wave PAW code, at 420 eV, with one mean-value k-point in each supercell. In every functional the cell is held at r²SCAN's lattice, and the host's sites and the distances between them are r²SCAN's. At each charge r²SCAN relaxed many starts in the small cell (sites, bonds made or broken, spins and random moves), and the best of those in the main cell. HSE06 then relaxed the best few at the charges that might be stable, with further starts where a carrier might settle on one atom. PBE0, whose gap is wider, relaxed HSE06's lowest states again. Charged cells have Kumagai and Oba's correction (Phys. Rev. B 89, 195205), by our own code, with the static permittivity. Band edges are the perfect crystal's in the same functional, a hybrid's from a coarse mesh plus r²SCAN's change to a fine one, and they aren't shifted to the measured gap. As a check of the size, r²SCAN's lowest structures were relaxed again in the large cell. There is no spin–orbit coupling, dispersion term or vibrational energy. Each run's spin is collinear and fixed. Open shells with no net spin were tried only on dangling bonds in a covalent crystal, or where some moments had turned over by themselves. Holes on separate anions were mostly tried only with parallel spins, so their net spin is undecided.", "known_error": "Against 60 measured levels of pairs, most of them in Si and none a deep one in an oxide, this method's HSE06 missed by 0.09 eV on average and by at most 0.42, so close levels or spins may be in the wrong order, and 14 of the 60 came out metastable or at or beyond a band's edge. Against 18 measured binding energies HSE06 missed by 0.21 eV on average and by at most 0.74, nearly always binding too strongly. Other functionals' values weren't checked against measurements. Levels in wide-gap oxides and nitrides are probably less sure, since they move with the share of exact exchange. The large cell moved about 95% of r²SCAN's levels and bindings by 0.09 eV or less, though it tends to move a layered host's further. Searching 61 defects again, with three times the random moves, found a lower state in HSE06 for 5 of them, by 0.2 to 0.5 eV, and at 7 of 183 stable charges.", "definitions": "The two parts are nearest neighbours of their kinds of site, and an interstitial lies beside its partner or on an atom beside it. A binding energy is the separate parts' energy less the pair's, so it's positive where they attract. At a fixed charge the parts share it in the cheapest way that their counted states allow, which may leave a hole (h⁺) or an electron (e⁻) to the crystal. At a given Fermi level each has its own stable charge, and electrons come and go at that level. A neutral defect is the lowest of its neutral state and its charged ones with their carriers given to the crystal, at the band's edge or self-trapped. Each charge has the lowest sites, shape and spin that were found for it, so a level may join states on unlike sites. Levels are thermodynamic. Stable charges, structures and unlabelled values are HSE06's. A level at or just beyond an edge is of a localised state, and may lie inside the real gap, above all where HSE06's is too narrow. Another functional's values are for the same charges, from its own valence band, and may lie outside its own gap. They're left out where no such state was obtained in it, or its lowest isn't counted. A state isn't counted if a carrier has over 30% of its weight spread on the far half of the atoms, so shallow, hydrogen-like levels are missing, and such a donor or acceptor shows as charged across the gap. Nor is one in which the host breaks down at an extreme charge, by joining its anions with more holes than the parts bring or by further atoms leaving their sites, though most that have a milder charge's shape do count, as do most pairs with v_O at +2. Such states weren't searched in full. A state's energy is its cell's less the perfect cell's, with its electrons exchanged at the valence band's top and no reservoir for its atoms. Its nearest atoms are in Å from its middle. An atom's moment is the spin in its share of the cell, which can be a neighbour's dangling bond's. A small v is a vacancy.", "notes_with_values_in_HSE06_unless_they_name_another_method": ["Some of these results are doubtful; see the notes after them."], "band_gap_eV": {"HSE06": 4.18, "PBE0": 4.9, "r2SCAN": 3.03}, "binding_energies": {"at_fixed_charge": [{"reaction": "Li_Ga(+1) + Li_Ga(+1) → Li_Ga–Li_Ga(+2)", "binding_eV": {"HSE06": 1.78, "PBE0": 1.78, "r2SCAN": 0.96, "r2SCAN_in_the_large_cell": 1.0}}, {"reaction": "Li_Ga(0) + Li_Ga(+1) → Li_Ga–Li_Ga(+1)", "binding_eV": {"HSE06": 2.03, "PBE0": 2.02, "r2SCAN": 1.22, "r2SCAN_in_the_large_cell": 1.21}}, {"reaction": "Li_Ga(0) + Li_Ga(0) → Li_Ga–Li_Ga(0)", "binding_eV": {"HSE06": 1.99, "PBE0": 1.98, "r2SCAN": 1.2, "r2SCAN_in_the_large_cell": 1.24}}, {"reaction": "Li_Ga(-1) + Li_Ga(0) → Li_Ga–Li_Ga(-1)", "binding_eV": {"HSE06": 1.27, "PBE0": 1.25, "r2SCAN": 0.91, "r2SCAN_in_the_large_cell": 0.95}}, {"reaction": "Li_Ga(-2) + Li_Ga(-1) → Li_Ga–Li_Ga(-3)", "binding_eV": {"HSE06": -0.14, "PBE0": -0.13, "r2SCAN": -0.26, "r2SCAN_in_the_large_cell": -0.27}}, {"reaction": "Li_Ga(-2) + Li_Ga(-2) → Li_Ga–Li_Ga(-4)", "binding_eV": {"HSE06": -1.49, "PBE0": -1.5, "r2SCAN": -1.51, "r2SCAN_in_the_large_cell": -1.52}}], "by_fermi_level_in_HSE06": [{"fermi_level": "the host's own trapped hole's", "reaction": "Li_Ga(+1) + Li_Ga(+1) → Li_Ga–Li_Ga(+2)", "doubt": "Undecided, since in HSE06 it would move by -1.6 eV with the rearranged states that aren't counted.", "binding_eV": {"HSE06": 1.78}}, {"fermi_level": "mid-gap", "reaction": "Li_Ga(-2) + Li_Ga(-2) → Li_Ga–Li_Ga(-1) + 3 e⁻", "binding_eV": {"HSE06": -0.44}}, {"fermi_level": "the conduction band's bottom", "reaction": "Li_Ga(-2) + Li_Ga(-2) → Li_Ga–Li_Ga(-4)", "binding_eV": {"HSE06": -1.49}}], "between_neutral_defects_in_HSE06": {"binding_eV": {"HSE06": 1.99}, "with_their_carriers_in_the_crystal": []}, "further_apart_in_r2SCAN": {"charge": -4, "about": "Some pairings beyond nearest neighbours, on the nearest pair's kinds of site, each relaxed once at its spin, with no search. A negative energy means that it's bound more strongly.", "pairings": [{"sites_apart_Å": 4.34, "energy_above_the_nearest_pair_eV": {"r2SCAN": -0.12}}]}}, "stable_charges_in_HSE06": [2, 1, 0, -1, -3, -4], "charge_transition_levels": [{"transition": "(+2/+1)", "above_valence_band_eV": {"HSE06": 0.8, "PBE0": 1.19, "r2SCAN": -0.01, "r2SCAN_in_the_large_cell": 0.05}, "below_conduction_band_in_HSE06_eV": 3.38}, {"transition": "(+1/0)", "above_valence_band_eV": {"HSE06": 1.09, "PBE0": 1.48, "r2SCAN": 0.26, "r2SCAN_in_the_large_cell": 0.23}, "below_conduction_band_in_HSE06_eV": 3.09}, {"transition": "(0/-1)", "above_valence_band_eV": {"HSE06": 2.06, "PBE0": 2.45, "r2SCAN": 0.9, "r2SCAN_in_the_large_cell": 0.92}, "below_conduction_band_in_HSE06_eV": 2.12}, {"transition": "(-1/-3)", "above_valence_band_eV": {"HSE06": 2.18, "PBE0": 2.56, "r2SCAN": 1.31, "r2SCAN_in_the_large_cell": 1.34}, "below_conduction_band_in_HSE06_eV": 2.0}, {"transition": "(-3/-4)", "above_valence_band_eV": {"HSE06": 2.97, "PBE0": 3.36, "r2SCAN": 2.09, "r2SCAN_in_the_large_cell": 2.09}, "below_conduction_band_in_HSE06_eV": 1.22}], "levels_of_metastable_charges_between": [{"transition": "(-1/-2)", "above_valence_band_eV": {"HSE06": 2.19, "PBE0": 2.57, "r2SCAN": 1.18, "r2SCAN_in_the_large_cell": 1.19}, "below_conduction_band_in_HSE06_eV": 2.0}, {"transition": "(-2/-3)", "above_valence_band_eV": {"HSE06": 2.17, "PBE0": 2.55, "r2SCAN": 1.43, "r2SCAN_in_the_large_cell": 1.5}, "below_conduction_band_in_HSE06_eV": 2.01}], "parts_alone": {"Li_Ga": {"stable_charges_in_HSE06": [1, 0, -1, -2], "charge_transition_levels": [{"transition": "(+1/0)", "above_valence_band_eV": {"HSE06": 1.05, "PBE0": 1.44, "r2SCAN": 0.24, "r2SCAN_in_the_large_cell": 0.26}, "below_conduction_band_in_HSE06_eV": 3.13}, {"transition": "(0/-1)", "above_valence_band_eV": {"HSE06": 1.34, "PBE0": 1.73, "r2SCAN": 0.61, "r2SCAN_in_the_large_cell": 0.62}, "below_conduction_band_in_HSE06_eV": 2.84}, {"transition": "(-1/-2)", "above_valence_band_eV": {"HSE06": 1.61, "PBE0": 2.0, "r2SCAN": 0.84, "r2SCAN_in_the_large_cell": 0.84}, "below_conduction_band_in_HSE06_eV": 2.57}]}}, "states": [{"method": "HSE06", "charge": 2, "stable_for_fermi_levels_eV": [0.0, 0.8], "net_spin_μB": 2, "structure": "One Li lies on a 4-fold site of Ga, with 4 O at 1.81 to 1.98 Å. One Li lies on a 4-fold site of Ga, with 4 O at 1.82 to 1.98 Å. Those two atoms are 3.21 Å apart. Of the host's other atoms, these have drawn together: O–O from 2.81 to 1.46 Å and O–O from 2.81 to 1.46 Å. Its largest moments, in μB, are 0.92 on O and 0.92 on O.", "energy_eV": {"HSE06": 7162.813}, "of_which_Kumagai_Oba_correction_eV": 0.133, "nearest_atoms": ["Li -0.74 0.00 -1.42", "Li 0.74 0.00 1.42", "O -2.18 0.00 -0.31", "O 2.18 -0.01 0.32", "O -0.98 0.00 -3.36", "O 0.99 0.00 3.36", "O -0.16 1.61 0.72", "O -0.16 -1.61 0.71", "O 0.17 1.61 -0.70", "O 0.17 -1.61 -0.71"], "next_state_found": {"method": "HSE06", "higher_by_eV": {"HSE06": 1.9}, "net_spin_μB": 0, "structure": "One Li lies on a 4-fold site of Ga, with 4 O at 1.85 to 2.03 Å. One Li lies on a 4-fold site of Ga, with 4 O at 1.84 to 2.03 Å. Those two atoms are 3.43 Å apart. Of the host's other atoms, these have drawn together: O–O from 2.81 to 1.46 Å and O–O from 2.81 to 1.45 Å."}}, {"method": "HSE06", "charge": 1, "stable_for_fermi_levels_eV": [0.8, 1.09], "net_spin_μB": 1, "structure": "One Li lies on a 4-fold site of Ga, with 4 O at 1.82 to 1.97 Å. One Li lies on a 4-fold site of Ga, with 4 O at 1.84 to 2.08 Å. Those two atoms are 3.37 Å apart. Of the host's other atoms, these have drawn together: O–O from 2.81 to 1.46 Å and O–O from 2.81 to 1.46 Å. Its largest moments, in μB, are 0.92 on O.", "energy_eV": {"HSE06": 7163.614}, "of_which_Kumagai_Oba_correction_eV": -0.067, "nearest_atoms": ["Li -0.78 0.00 -1.50", "Li 0.78 0.00 1.50", "O -2.23 0.01 -0.40", "O 1.03 -0.02 3.32", "O 2.13 0.00 0.23", "O -1.03 0.00 -3.45", "O 0.12 -1.60 -0.79", "O 0.12 1.61 -0.79", "O -0.21 -1.60 0.63", "O -0.21 1.60 0.63"], "next_state_found": {"method": "HSE06", "higher_by_eV": {"HSE06": 1.24}, "net_spin_μB": 3, "structure": "One Li lies on a 4-fold site of Ga, with 4 O at 1.86 to 2.08 Å. One Li lies on a 4-fold site of Ga, with 4 O at 1.82 to 1.96 Å. Those two atoms are 2.86 Å apart. Of the host's other atoms, these have drawn together: O–O from 2.81 to 1.46 Å. Its largest moments, in μB, are 0.93 on O, 0.83 on O and 0.83 on O."}}, {"method": "HSE06", "charge": 0, "stable_for_fermi_levels_eV": [1.09, 2.06], "net_spin_μB": 0, "structure": "One Li lies on a 4-fold site of Ga, with 4 O at 1.85 to 2.07 Å. One Li lies on a 4-fold site of Ga, with 4 O at 1.85 to 2.07 Å. Those two atoms are 3.58 Å apart. Of the host's other atoms, these have drawn together: O–O from 2.81 to 1.46 Å and O–O from 2.81 to 1.46 Å.", "energy_eV": {"HSE06": 7164.703}, "of_which_Kumagai_Oba_correction_eV": 0, "nearest_atoms": ["Li -0.82 -0.01 -1.59", "Li 0.82 0.01 1.59", "O 1.08 0.00 3.42", "O -1.08 0.00 -3.42", "O -2.18 0.00 -0.32", "O 2.18 0.00 0.32", "O 0.17 -1.60 -0.71", "O -0.17 1.60 0.71", "O 0.16 1.60 -0.71", "O -0.16 -1.60 0.71"], "next_state_found": {"method": "HSE06", "higher_by_eV": {"HSE06": 0.68}, "net_spin_μB": 2, "structure": "One Li lies on a 4-fold site of Ga, with 4 O at 1.86 to 2.10 Å. One Li lies on a 4-fold site of Ga, with 4 O at 1.82 to 2.00 Å. Those two atoms are 3.35 Å apart. Of the host's other atoms, these have drawn together: O–O from 2.81 to 1.45 Å. Its largest moments, in μB, are 0.93 on O, 0.53 on O and 0.46 on O."}}, {"method": "HSE06", "charge": -1, "stable_for_fermi_levels_eV": [2.06, 2.18], "net_spin_μB": 1, "structure": "One Li lies on a 4-fold site of Ga, with 4 O at 1.87 to 2.10 Å. One Li lies on a 4-fold site of Ga, with 4 O at 1.87 to 2.10 Å. Those two atoms are 3.56 Å apart. Of the host's other atoms, these have drawn together: O–O from 2.81 to 1.46 Å. Its largest moments, in μB, are 0.49 on O and 0.48 on O.", "energy_eV": {"HSE06": 7166.766}, "of_which_Kumagai_Oba_correction_eV": 0.352, "nearest_atoms": ["Li -0.79 0.00 -1.59", "Li 0.79 0.00 1.59", "O -1.11 -0.04 -3.43", "O 1.11 -0.04 3.43", "O -2.17 -0.06 -0.32", "O 2.17 -0.06 0.32", "O 0.26 1.51 -1.10", "O -0.27 1.51 1.08", "O 0.17 -1.65 -0.71", "O -0.17 -1.65 0.71"], "next_state_found": {"method": "HSE06", "higher_by_eV": {"HSE06": 0.47}, "net_spin_μB": 1, "structure": "One Li lies on a 4-fold site of Ga, with 4 O at 1.80 to 2.04 Å. One Li lies on a 4-fold site of Ga, with 4 O at 1.84 to 2.12 Å. Those two atoms are 3.33 Å apart. Of the host's other atoms, these have drawn together: O–O from 2.81 to 1.46 Å. Its largest moments, in μB, are 0.91 on O."}}, {"method": "HSE06", "charge": -2, "stable_for_fermi_levels_eV": null, "net_spin_μB": 0, "structure": "One Li lies on a 4-fold site of Ga, with 4 O at 1.84 to 2.13 Å. One Li lies on a 4-fold site of Ga, with 4 O at 1.84 to 2.13 Å. Those two atoms are 3.55 Å apart. Of the host's other atoms, these have drawn together: O–O from 2.81 to 1.46 Å.", "energy_eV": {"HSE06": 7168.952}, "of_which_Kumagai_Oba_correction_eV": 0.997}, {"method": "HSE06", "charge": -3, "stable_for_fermi_levels_eV": [2.18, 2.97], "net_spin_μB": 1, "structure": "One Li lies on a 4-fold site of Ga, with 4 O at 1.85 to 1.95 Å. One Li lies on a 6-fold site of Ga, with 6 O at 1.98 to 2.35 Å. Those two atoms are 3.41 Å apart. Its largest moments, in μB, are 0.94 on O.", "energy_eV": {"HSE06": 7171.125}, "of_which_Kumagai_Oba_correction_eV": 1.898, "nearest_atoms": ["Li 0.09 0.79 1.51", "Li -0.09 -0.79 -1.51", "O 1.09 -0.75 1.69", "O 1.11 2.33 1.67", "O -1.37 0.79 2.75", "O -0.40 0.91 -0.37", "O 1.87 -0.72 -1.22", "O -0.55 -2.35 -0.35", "O -2.02 -0.71 -2.35", "O 0.07 -2.39 -3.03", "O 0.08 0.97 -3.06"], "next_state_found": {"method": "HSE06", "higher_by_eV": {"HSE06": 0.45}, "net_spin_μB": 1, "structure": "One Li lies on a 4-fold site of Ga, with 4 O at 1.85 to 1.94 Å. One Li lies on a 4-fold site of Ga, with 4 O at 1.85 to 1.95 Å. Those two atoms are 3.50 Å apart. Its largest moments, in μB, are 0.49 on O and 0.49 on O."}}, {"method": "HSE06", "charge": -4, "stable_for_fermi_levels_eV": [2.97, 4.18], "net_spin_μB": 0, "structure": "One Li lies on a 4-fold site of Ga, with 4 O at 1.87 to 2.00 Å. One Li lies on a 4-fold site of Ga, with 4 O at 1.87 to 2.00 Å. Those two atoms are 3.56 Å apart.", "energy_eV": {"HSE06": 7174.09}, "of_which_Kumagai_Oba_correction_eV": 3.104, "nearest_atoms": ["Li -1.35 0.00 1.15", "Li 1.35 0.00 -1.15", "O -0.35 1.54 1.50", "O 0.35 1.54 -1.50", "O -0.35 -1.54 1.51", "O 0.35 -1.54 -1.50", "O -2.02 0.00 -0.64", "O 2.02 0.00 0.64", "O 2.79 0.01 -2.54", "O -2.79 -0.01 2.55"], "next_state_found": {"method": "HSE06", "higher_by_eV": {"HSE06": 0.17}, "net_spin_μB": 0, "structure": "One Li lies on a 4-fold site of Ga, with 4 O at 1.86 to 1.96 Å. One Li lies on a 4-fold site of Ga, with 4 O at 1.86 to 1.96 Å. Those two atoms are 3.49 Å apart."}}], "search": {"charges_tried": [-6, -5, -4, -3, -2, -1, 0, 1, 2], "r2SCAN_relaxations_in_the_small_cell": 526, "r2SCAN_relaxations_in_the_main_cell": 44, "HSE06_relaxations": 37}, "host_crystal": {"lattice": "relaxed in r²SCAN", "primitive_cell_Å": ["0.0000 3.0389 0.0000", "-1.3883 0.0000 5.6397", "6.1273 -1.5195 0.0024"], "atoms_Å": ["Ga 0.7000 0.0000 1.6630", "Ga 4.0390 1.5195 3.9792", "Ga 3.9246 0.0000 1.0480", "Ga 0.8144 1.5195 4.5941", "O 1.1667 0.0000 3.4363", "O 3.5723 1.5195 2.2059", "O 2.0360 0.0000 0.3591", "O 2.7030 1.5195 5.2830", "O 5.0319 0.0000 4.2674", "O -0.2929 1.5195 1.3748"], "static_permittivity_in_r2SCAN_xx_yy_zz": [10.2, 10.4, 12.2], "supercells": {"small": {"atoms": 80, "nearest_image_Å": 9.5}, "main": {"atoms": 170, "nearest_image_Å": 12.6, "matrix": [[-2, -2, -1], [-4, 1, 0], [1, -1, -2]], "k_point": [0.23, -0.188, -0.083]}, "large": {"atoms": 340, "nearest_image_Å": 16.3}}}, "notes_on_the_results": {"notes_with_values_in_HSE06_unless_they_name_another_method": ["Li_Ga–Li_Ga(+2) has more bonds between the host's anions than at -4, so its further holes may be held by the rearranged host as much as by the defect.", "Li_Ga–Li_Ga(+1) has more bonds between the host's anions than at -4, so its further holes may be held by the rearranged host as much as by the defect.", "Li_Ga–Li_Ga(-4) has a charge correction of 3.1 eV, so its energy is less sure.", "Li_Ga(+1) has another spin within 0.1 eV, so its spin is undecided.", "Li_Ga(+2) has a state in which atoms of the host have joined or left their sites to take the further holes, which isn't counted. It would lie under the less positive charges for a Fermi level below 1.05 eV.", "In HSE06 the host traps a hole by itself, 0.24 eV from the band's edge, so a further one that a defect holds no more than 0.05 eV deeper isn't counted."]}, "run_times": ["search of many r²SCAN relaxations, four at a time, in the small cell, 11 runs (80 atoms): 474 to 2,080 s each on 16 vCPUs (AMD EPYC).", "r²SCAN relaxation, in the main cell, 46 runs: 52 to 421 s each on 8 vCPUs (AMD EPYC, Intel Xeon).", "HSE06 band edges, in the primitive cell (10 atoms): 16 s on 32 vCPUs (AMD EPYC).", "r²SCAN band edges, in the primitive cell, 2 runs (10 atoms): 4 to 44 s each on 32 vCPUs (AMD EPYC).", "HSE06 relaxation, in the main cell, 38 runs: 6 to 24 s each on one H100.", "r²SCAN relaxation, in the large cell: 58 s on 32 vCPUs (AMD EPYC).", "r²SCAN relaxation, in the large cell, 7 runs: 6 to 15 s each on one H100.", "PBE0 relaxation, in the main cell, 8 runs: 6 to 13 s each on one H100.", "PBE0 band edges, in the primitive cell (10 atoms): 13 s on 32 vCPUs (AMD EPYC)."]}